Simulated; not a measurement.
{"material": "amorphous P₀.₆Ga₀.₄O₂.₁ on 4H-SiC", "family": "amorphous insulators on GaN and silicon carbide", "design": {"channel": "4H-SiC", "host": "P", "guest": "Ga", "share": 0.4, "nitrogen": 0}, "what": "one cell of amorphous P₀.₆Ga₀.₄O₂.₁", "formula": "Ga15O80P23", "method": "Quenched from the melt with the learned potential PET-MAD, which also gave the vibrations, and relaxed with its cell in r²SCAN (our DFT code). The gap with vibrations is from one snapshot, so its difference from the gap at rest is noisy. A gap is at Γ. It passes over one filled level for every 20 anions, and up to as many empty ones that are spread over fewer than ten atoms. The optical permittivity is from r²SCAN in VASP.", "check_against_measurements": {"summary": "Barriers for holes were compared with 18 photoemission values from three groups, mostly of simple oxides on GaN. A change of insulator within one group's values was 0.63 eV off, against 1.03 eV for predicting no change, but among the metal oxides alone it was hardly better than predicting no change. Barriers for electrons failed the same check (1.6 eV off, no better than no change), and oxynitrides, the interface's own dipole and the other properties are unchecked.", "properties": {"barrier for holes": {"bar": "missed, with an error in a change of 0.63 eV, where 0.5 was allowed and predicting no change gives 1.03", "least_change_taken_as_resolved": "0.65 eV"}}, "failed": {"barrier for electrons": "an error in a change of 1.63 eV, against a bar of 0.50 and 1.60 for predicting no change"}}, "known_limit": "Against 12 measured cases on GaN and SiC, ten of this method's conduction edges were within about 0.8 eV, as often high as low. MgO's was about 3 eV too low, and that of an oxide of Al and Ti 1.5 eV too high. So a change in the barrier for electrons between insulators was no better than predicting none.", "caveats": ["By our own rule, a cell is partly crystallised if its cations' strongest Bragg peak is over half a perfect crystal's. Glassy ones have 0.15 to 0.4 of it, and some lie between.", "The hybrid's gaps of these glasses can miss those of real films by about 2 eV either way. Silica's is 9.9 eV against a measured 8.9 (Afanas'ev and Stesmans, 2000), and MgO's barriers on GaN are 2.3 eV for holes and 0.1 for electrons, against a measured 1.2 and 2.8 (Supardan and colleagues, 2019)."], "quench_ps": 13.8, "partly_crystallised": false, "density_g_cm3": 2.496, "optical_permittivity_zz": 2.117, "gap_ev": {"r2scan": 4.296, "hse06": 5.495, "dielectric_dependent_pbe0": 8.67, "dielectric_dependent_pbe0_with_vibrations": 8.398}, "cations": {"Ga": {"anions_around": 4.133, "median_bond_angstrom": 1.832}, "P": {"anions_around": 4.0, "median_bond_angstrom": 1.539}}, "largest_force_left_ev_angstrom": 0.038, "structure_from_learned_potential": {"lattice_angstrom": [[12.678, 0.0, 0.0], [0.0, 12.678, 0.0], [0.0, 0.0, 12.678]], "sites_fractional": [["O", 0.1944, 0.4064, 0.0099], ["P", 0.5528, 0.1059, 0.192], ["P", 0.4113, 0.7771, 0.5048], ["Ga", 0.8969, 0.9826, 0.1588], ["O", 0.8069, 0.6296, 0.3948], ["O", 0.8968, 0.9223, 0.6366], ["O", 0.9409, 0.9586, 0.4453], ["O", 0.9696, 0.4536, 0.3256], ["O", 0.8258, 0.7285, 0.7677], ["P", 0.0957, 0.215, 0.3929], ["O", 0.8468, 0.3859, 0.5132], ["P", 0.8815, 0.6237, 0.7557], ["O", 0.7874, 0.2099, 0.6465], ["O", 0.7344, 0.94, 0.8043], ["P", 0.8798, 0.1877, 0.3008], ["P", 0.3845, 0.7106, 0.0535], ["O", 0.7748, 0.9135, 0.1856], ["Ga", 0.1641, 0.8015, 0.47], ["O", 0.9871, 0.3839, 0.138], ["P", 0.2787, 0.3644, 0.0873], ["O", 0.1051, 0.5854, 0.0271], ["O", 0.8543, 0.579, 0.6451], ["O", 0.9327, 0.9703, 0.0209], ["O", 0.3335, 0.774, 0.1521], ["O", 0.8448, 0.5488, 0.843], ["O", 0.2089, 0.9287, 0.1654], ["P", 0.2554, 0.3098, 0.2606], ["O", 0.434, 0.5049, 0.3011], ["O", 0.1603, 0.8653, 0.3423], ["O", 0.3464, 0.2834, 0.3243], ["O", 0.4512, 0.1617, 0.1485], ["O", 0.4729, 0.4289, 0.5063], ["P", 0.9815, 0.8752, 0.9637], ["O", 0.2524, 0.4912, 0.4655], ["O", 0.6655, 0.8572, 0.9761], ["O", 0.0607, 0.8418, 0.5606], ["O", 0.654, 0.5011, 0.5142], ["O", 0.3826, 0.6692, 0.8054], ["Ga", 0.8826, 0.4175, 0.8916], ["P", 0.6406, 0.8906, 0.8633], ["O", 0.7771, 0.3643, 0.97], ["O", 0.0024, 0.1768, 0.3162], ["O", 0.4084, 0.6702, 0.4469], ["P", 0.5438, 0.476, 0.2634], ["P", 0.1196, 0.4917, 0.9533], ["O", 0.8536, 0.3034, 0.2675], ["Ga", 0.7689, 0.4782, 0.5984], ["Ga", 0.7733, 0.2563, 0.5104], ["O", 0.6134, 0.5734, 0.2615], ["O", 0.6002, 0.2807, 0.9795], ["O", 0.1795, 0.5202, 0.8533], ["O", 0.3767, 0.9249, 0.2648], ["O", 0.0225, 0.9391, 0.2187], ["Ga", 0.1415, 0.618, 0.7518], ["O", 0.8799, 0.7748, 0.511], ["O", 0.2068, 0.5929, 0.6279], ["P", 0.3288, 0.8994, 0.1593], ["Ga", 0.98, 0.4112, 0.4612], ["O", 0.0207, 0.4315, 0.9289], ["O", 0.2989, 0.8195, 0.5205], ["O", 0.0644, 0.5005, 0.5331], ["O", 0.1013, 0.858, 0.9849], ["Ga", 0.4702, 0.7806, 0.7505], ["Ga", 0.7564, 0.5926, 0.2609], ["O", 0.1451, 0.3064, 0.3145], ["Ga", 0.0744, 0.7252, 0.049], ["P", 0.1675, 0.5618, 0.5171], ["O", 0.3846, 0.3523, 0.0413], ["O", 0.7685, 0.1644, 0.0028], ["O", 0.15, 0.6584, 0.4484], ["O", 0.2638, 0.4236, 0.1984], ["O", 0.9648, 0.8927, 0.8464], ["O", 0.855, 0.1093, 0.2165], ["O", 0.8227, 0.4833, 0.1987], ["O", 0.6035, 0.7966, 0.7913], ["P", 0.5871, 0.4072, 0.4762], ["Ga", 0.3885, 0.528, 0.4363], ["O", 0.3864, 0.5977, 0.0739], ["O", 0.3569, 0.8568, 0.8142], ["O", 0.6301, 0.1983, 0.1908], ["O", 0.4661, 0.7602, 0.6105], ["O", 0.482, 0.7712, 0.0205], ["P", 0.9487, 0.8857, 0.5343], ["O", 0.1922, 0.7422, 0.8026], ["Ga", 0.526, 0.2825, 0.1029], ["Ga", 0.8521, 0.8708, 0.7612], ["O", 0.5957, 0.4007, 0.3517], ["Ga", 0.5257, 0.9197, 0.0212], ["O", 0.2393, 0.2569, 0.1436], ["P", 0.7769, 0.2892, 0.7376], ["O", 0.5477, 0.414, 0.1634], ["O", 0.7105, 0.2385, 0.8262], ["O", 0.8207, 0.1716, 0.4047], ["O", 0.7666, 0.8183, 0.3592], ["P", 0.117, 0.8687, 0.2318], ["O", 0.6046, 0.8339, 0.2514], ["O", 0.1695, 0.1323, 0.4185], ["P", 0.7238, 0.8218, 0.2407], ["O", 0.0013, 0.6369, 0.7592], ["O", 0.6326, 0.3013, 0.5104], ["O", 0.9379, 0.7671, 0.007], ["O", 0.2903, 0.7397, 0.969], ["P", 0.8616, 0.7395, 0.394], ["O", 0.7181, 0.3899, 0.7018], ["O", 0.7545, 0.7178, 0.1884], ["Ga", 0.5102, 0.9211, 0.3213], ["O", 0.0413, 0.2805, 0.4779], ["O", 0.8861, 0.3221, 0.7791], ["P", 0.7171, 0.2564, 0.957], ["O", 0.1102, 0.7578, 0.1843], ["O", 0.3781, 0.9485, 0.064], ["O", 0.9542, 0.7468, 0.3256], ["P", 0.3037, 0.7528, 0.8456], ["O", 0.5444, 0.9654, 0.8787], ["O", 0.5798, 0.0114, 0.1205], ["P", 0.9165, 0.4102, 0.2249], ["O", 0.5446, 0.0598, 0.3063], ["O", 0.4807, 0.8566, 0.4455]]}, "structure_after_r2scan": {"lattice_angstrom": [[12.536, 0.365, 0.199], [0.365, 12.308, 0.075], [0.199, 0.075, 13.115]], "sites_fractional": [["O", 0.1977, 0.4034, 0.0102], ["P", 0.5442, 0.0971, 0.1812], ["P", 0.3964, 0.78, 0.5018], ["Ga", 0.8866, 0.9973, 0.1551], ["O", 0.7972, 0.6474, 0.4053], ["O", 0.8924, 0.938, 0.6435], ["O", 0.94, 0.9746, 0.4574], ["O", 0.9873, 0.4626, 0.3448], ["O", 0.8227, 0.7409, 0.7651], ["P", 0.1118, 0.1964, 0.3865], ["O", 0.8633, 0.3795, 0.5235], ["P", 0.8798, 0.6316, 0.7443], ["O", 0.8049, 0.2024, 0.6537], ["O", 0.7143, 0.9584, 0.7967], ["P", 0.8948, 0.1903, 0.3078], ["P", 0.3797, 0.7038, 0.0477], ["O", 0.7637, 0.9299, 0.1836], ["Ga", 0.1457, 0.7928, 0.4609], ["O", 0.0188, 0.3882, 0.1639], ["P", 0.2825, 0.365, 0.0875], ["O", 0.1014, 0.5869, 0.0169], ["O", 0.84, 0.5898, 0.6422], ["O", 0.9283, 0.9869, 0.0232], ["O", 0.3239, 0.7677, 0.144], ["O", 0.8557, 0.5541, 0.8328], ["O", 0.1927, 0.9273, 0.1649], ["P", 0.2645, 0.3051, 0.2553], ["O", 0.4423, 0.5015, 0.3062], ["O", 0.1514, 0.8509, 0.3331], ["O", 0.3594, 0.2786, 0.3126], ["O", 0.4477, 0.1638, 0.1354], ["O", 0.4853, 0.421, 0.506], ["P", 0.9712, 0.8869, 0.9628], ["O", 0.265, 0.4759, 0.4759], ["O", 0.6522, 0.8536, 0.9548], ["O", 0.0495, 0.8349, 0.561], ["O", 0.6652, 0.4954, 0.5043], ["O", 0.3842, 0.6684, 0.8033], ["Ga", 0.8869, 0.4184, 0.8847], ["P", 0.6218, 0.9027, 0.852], ["O", 0.7758, 0.3725, 0.9594], ["O", 0.0182, 0.1617, 0.3144], ["O", 0.4102, 0.6673, 0.4517], ["P", 0.555, 0.469, 0.2676], ["P", 0.1132, 0.4845, 0.954], ["O", 0.8763, 0.3148, 0.2884], ["Ga", 0.7724, 0.4788, 0.5959], ["Ga", 0.7953, 0.2474, 0.5205], ["O", 0.6224, 0.5678, 0.2645], ["O", 0.6038, 0.2849, 0.9757], ["O", 0.163, 0.5024, 0.8483], ["O", 0.3647, 0.9169, 0.256], ["O", 0.0029, 0.9345, 0.2235], ["Ga", 0.1394, 0.6102, 0.7507], ["O", 0.8598, 0.7957, 0.5187], ["O", 0.2135, 0.5842, 0.6322], ["P", 0.316, 0.8965, 0.1552], ["Ga", 0.9978, 0.4016, 0.4705], ["O", 0.0136, 0.4225, 0.949], ["O", 0.279, 0.8192, 0.5094], ["O", 0.0776, 0.4809, 0.5501], ["O", 0.0932, 0.8618, 0.977], ["Ga", 0.4543, 0.7895, 0.7414], ["Ga", 0.7611, 0.601, 0.2758], ["O", 0.1559, 0.2953, 0.3144], ["Ga", 0.0667, 0.7293, 0.045], ["P", 0.1752, 0.5483, 0.5279], ["O", 0.3915, 0.3573, 0.0425], ["O", 0.7811, 0.168, 0.9996], ["O", 0.149, 0.6436, 0.4573], ["O", 0.2632, 0.4243, 0.1959], ["O", 0.948, 0.9086, 0.8514], ["O", 0.86, 0.1272, 0.2197], ["O", 0.8482, 0.4983, 0.2149], ["O", 0.5865, 0.8173, 0.7735], ["P", 0.6015, 0.3985, 0.4734], ["Ga", 0.3956, 0.5222, 0.4388], ["O", 0.3875, 0.5874, 0.0683], ["O", 0.3355, 0.8598, 0.8142], ["O", 0.63, 0.1797, 0.1742], ["O", 0.4446, 0.7704, 0.6072], ["O", 0.4754, 0.766, 0.0146], ["P", 0.94, 0.896, 0.542], ["O", 0.184, 0.7305, 0.8111], ["Ga", 0.53, 0.2834, 0.0979], ["Ga", 0.8419, 0.8874, 0.7641], ["O", 0.6096, 0.3894, 0.3527], ["Ga", 0.5117, 0.9166, 0.0141], ["O", 0.2485, 0.2537, 0.1424], ["P", 0.7877, 0.2878, 0.7383], ["O", 0.5592, 0.4075, 0.1701], ["O", 0.7211, 0.2385, 0.8266], ["O", 0.8353, 0.1694, 0.4081], ["O", 0.7815, 0.8437, 0.3546], ["P", 0.1034, 0.8623, 0.2297], ["O", 0.6085, 0.8335, 0.2679], ["O", 0.1903, 0.1081, 0.4041], ["P", 0.728, 0.8346, 0.2466], ["O", 0.0001, 0.6423, 0.7296], ["O", 0.651, 0.2905, 0.5112], ["O", 0.9279, 0.7786, 0.0074], ["O", 0.285, 0.7341, 0.9666], ["P", 0.8604, 0.752, 0.4066], ["O", 0.7235, 0.3899, 0.6991], ["O", 0.7694, 0.7267, 0.2001], ["Ga", 0.4938, 0.9204, 0.3186], ["O", 0.0544, 0.2599, 0.4733], ["O", 0.8958, 0.3213, 0.7763], ["P", 0.7234, 0.2608, 0.9523], ["O", 0.098, 0.7522, 0.1773], ["O", 0.3617, 0.9502, 0.0622], ["O", 0.9678, 0.7423, 0.3589], ["P", 0.2959, 0.7486, 0.8467], ["O", 0.5228, 0.9796, 0.8805], ["O", 0.5649, 0.9915, 0.1193], ["P", 0.942, 0.4202, 0.2453], ["O", 0.5275, 0.0595, 0.2943], ["O", 0.4633, 0.8611, 0.442]]}, "run_times": ["r²SCAN and HSE06 on the channel's crystal in our DFT code (8 atoms): 8 s on 16 vCPUs (Intel Xeon).", "melt, quench and vibrations of the glass with PET-MAD, 6 runs (118 atoms): 2,053 to 2,282 s each on 4 vCPUs (AMD EPYC).", "r²SCAN relaxation of the glass in our DFT code, 6 runs (118 atoms): 238 to 796 s each on 16 vCPUs (AMD EPYC, Intel Xeon).", "levels of the glass in our DFT code, once with HSE06 and twice with dielectric-dependent PBE0, 6 runs (118 atoms): 282 to 841 s each on 16 vCPUs (AMD EPYC, Intel Xeon).", "melt and quench of the insulator on the channel with PET-MAD, 10 runs (285 atoms): 935 to 1,961 s each on 16 vCPUs (AMD EPYC).", "r²SCAN relaxation of the stack in our DFT code, 10 runs (381 atoms): 214 to 496 s each on 16 vCPUs (AMD EPYC, Intel Xeon)."]}